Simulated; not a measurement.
{"formula": "NiAuSi2", "space_group": "P-3m1", "property": "relaxed structure and formation energy", "method": {"name": "r²SCAN", "program": "our DFT code", "known_error": "On alloys and other crystals with few anions or none in our tests, it missed measured formation enthalpies by 0.05 eV per atom and volumes by 1.5% on average. Its competing phases and elements may have used any of our builds. Put on one zero, their energies agreed within 0.13 meV per atom in nine of ten, but about one magnetic run in fifty ended in another state."}, "notes": ["A learned potential took the relaxation's first steps, and DFT finished it. No distortion of lower symmetry was looked for, except any that an order of spins or orbitals brings, so the crystal may be unstable against one.", "The values with spin–orbit coupling rest on a further run, with no atom moved. All the others leave it out. In our tests on six compounds, our DFT code and VASP differed by 0.01 eV per atom on average in the coupling's effect on the formation energy.", "The hull is built from a list of measured and predicted phases of these elements, in the same method. Most of those were relaxed by a learned potential and then loosely by DFT, which in a few left the potential's cell as it was.", "In our tests the cohesive energies of 22 transition metals missed by 0.4 eV per atom on average, and a compound carries its elements' errors in proportion.", "The states at the Fermi level are averaged over about 0.1 eV.", "The formation energy is relative to ferromagnetic fcc Ni, fcc Au and diamond Si.", "Our list of phases has no other structure of this formula, so none was compared."], "values": {"formation_energy_eV_per_atom": -0.203, "energy_above_hull_meV_per_atom": 77, "cohesive_energy_eV_per_atom": 4.56, "band_gap_eV": 0.0, "states_at_fermi_level_per_eV_per_atom": 0.36, "unenhanced_sommerfeld_coefficient_mJ_per_K2_per_mol_of_atoms": 0.85, "density_g_per_cm3": 8.75, "volume_Å3_per_atom": 14.8, "magnetic_order": "none", "formation_energy_with_spin_orbit_eV_per_atom": -0.215, "band_gap_with_spin_orbit_eV": 0.0, "states_at_fermi_level_with_spin_orbit_per_eV_per_atom": 0.36, "dimensions_of_bonding": 3, "is_polar": false, "nearest_neighbours_Å": {"Ni–Si": 2.3, "Ni–Au": 2.54}, "neighbours": {"Ni": "6 Si at 2.30 Å and 2 Au at 2.54 Å", "Au": "2 Ni at 2.54 Å and 6 Si at 2.68 Å", "Si": "3 Ni at 2.30 Å and 3 Au at 2.68 Å"}, "shortest_distances_of_other_pairs_Å": {"Si–Si": 2.77, "Ni–Ni": 3.67, "Au–Au": 3.67}, "lowest_mixture_of_other_formulas": [{"formula": "Ni3AuSi6", "space_group": "R-3m", "share_of_atoms": 0.833, "formation_energy_eV_per_atom": -0.335, "structure_is_from": "the Materials Project"}, {"formula": "Au", "share_of_atoms": 0.167}], "energy_above_that_mixture_meV_per_atom": 77}, "structure": {"cell": {"a": 3.671, "c": 5.073}, "sites": [["Ni", "1a", 0, 0, 0], ["Au", "1b", 0, 0, 0.5], ["Si", "2d", "1/3", "2/3", 0.1753]], "relaxed_in": "r²SCAN", "before_relaxation": {"source": "a guess, made by putting other elements into another crystal's structure, and relaxing or resizing it with learned potentials", "space_group": "P-3m1", "cell": {"a": 3.68, "c": 5.057}, "sites": [["Ni", "1a", 0, 0, 0], ["Au", "1b", 0, 0, 0.5], ["Si", "2d", "1/3", "2/3", 0.1723]]}}, "notes_on_the_results": {"notes": ["The relaxed crystal is itself among the listed phases, one built by analogy with a form of NiAuSn₂.", "No lower state came from starting with parallel or opposed spins."]}, "run_times": {"relaxation_and_ground_state": ["The learned potential PET-OMat, first guess at the structure, which DFT may not use (4 atoms): 9 s on 4 vCPUs (AMD EPYC).", "Our DFT code, r²SCAN single point, 8 runs: from 5 s (4 atoms, 700 k-points, light settings) to 13 s (8 atoms, 400 k-points, spin-polarised, light settings) on 4 vCPUs (AMD EPYC), summing to 58 s.", "Our DFT code, r²SCAN single point, 2 runs (8 atoms, spin-polarised, light settings): 9 s (350 k-points) and 11 s (432 k-points) on 16 vCPUs (AMD EPYC).", "Our DFT code, r²SCAN relaxation (4 atoms, 800 k-points, 6 steps): 12 s on 4 vCPUs (AMD EPYC).", "Our DFT code, r²SCAN relaxation (4 atoms, 3,888 k-points, 6 steps): 13 s on 16 vCPUs (AMD EPYC).", "Our DFT code, r²SCAN single point with band energies (4 atoms, 864 k-points, bands at 394 k-points): 13 s on 4 vCPUs (AMD EPYC).", "Our DFT code, r²SCAN single point with density of states (4 atoms, 2,916 k-points): 18 s on 4 vCPUs (AMD EPYC).", "Our DFT code, r²SCAN+SOC single point with density of states (4 atoms, 2,916 k-points): 13 s on 16 vCPUs (AMD EPYC).", "Together these used 20 vCPU-minutes."]}}